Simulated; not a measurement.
{"formula": "NaGeSbO5", "space_group": "C2/c", "property": "lattice thermal conductivity", "of": {"temperature_K": 600}, "method": {"name": "the phonons' Boltzmann equation with three-phonon, four-phonon and isotope scattering, and wave-like tunnelling between branches, on forces from r²SCAN", "program": "The DFT code, phono3py 4.13 and FourPhonon 1.3, with our own scripts for the force constants", "known_error": "In our test of r²SCAN near 300 K on 7 crystals with such strongly damped phonons, it was typically a factor of 1.4 from the measured value, and mostly too low."}, "notes": ["The conductivity is a mean over directions, for the perfect lattice as it is at 0 K, whether or not that survives to this temperature.", "The force constants were fitted to the forces in 86 randomly displaced supercells, with Born charges found by perturbation theory with r²SCAN.", "The strongest bonds set the cubic forces' share, which says little of a loosely held atom.", "The carriers' medians are weighted by the heat that each mode carries, and that of the free path needn't be the product of the other two. These medians follow whichever modes still carry the heat, so more scattering can raise them.", "Branches are counted from the lowest at each wavevector.", "The phonons' mesh has 490 wavevectors, and a listed mode's share of the heat is that of all its equivalent wavevectors together. The modes nearest Γ also stand for the longer waves that the mesh misses, so their shares, and those of the lowest frequencies, depend on the mesh. The four-phonon rates are sampled at random, so the lifetime and share of a mode that is scattered mostly that way can be far off.", "Tunnelling between branches is in the conductivity, and is left out of the shares of the heat and of the medians.", "An element's sites are numbered in the order in which the structure lists them.", "Wavevectors q are in the reciprocal axes of the conventional cell.", "The values leave out spin–orbit coupling.", "The remaining notes are on the crystal's structure and ground state.", "The gap in r²SCAN is typically 20 to 30% too narrow, by our tests."], "caution": "Some of these results are doubtful; see the notes after them.", "values": {"conductivity_W_per_m_K": 2.0, "conductivity_by_axis_W_per_m_K": {"a": 2.0, "b": 1.7, "c": 2.1}, "principal_conductivities_W_per_m_K": [1.7, 1.9, 2.4], "isotopically_pure_conductivity_W_per_m_K": 2.0, "conductivity_in_100_nm_grains_W_per_m_K": 1.8, "conductivity_by_axis_within_one_100_nm_grain_W_per_m_K": {"a": 1.8, "b": 1.6, "c": 1.9}, "frequency_below_which_heat_is_carried_in_100_nm_grains_cm-1": {"50%": 86, "90%": 403}, "percent_of_heat_by_the_lowest_three_branches_in_100_nm_grains": 51, "lattice_thermal_diffusivity_mm2_per_s": 0.66, "isochoric_heat_capacity_MJ_per_m3_K": 3.06, "heat_carriers": {"median_free_path_nm": 6.2, "median_speed_km_per_s": 2.9, "median_lifetime_ps": 1.7, "percent_of_heat_capacity_that_carries_half_the_heat": 0.79}, "frequency_below_which_heat_is_carried_cm-1": {"50%": 64, "90%": 347}, "percent_of_heat_by_frequency_cm-1": {"0 to 100": 58, "100 to 200": 21, "200 to 300": 8, "300 to 400": 5, "400 to 500": 3, "500 to 600": 1, "over 600": 5}, "percent_of_heat_by_branch": {"1": 19, "2": 25, "3": 14, "4": 2, "5": 4, "6": 5, "7 to 48": 32}, "modes_that_carry_the_most_heat": [{"branch": 2, "at": "q = (0, 0, 1/7)", "equivalent_wavevectors": 2, "frequency_cm-1": 31, "speed_km_per_s": 4.8, "lifetime_ps": 15, "percent_of_heat": 3.8}, {"branch": 3, "at": "q = (0, 1/5, 0)", "equivalent_wavevectors": 2, "frequency_cm-1": 51, "speed_km_per_s": 6.7, "lifetime_ps": 6.1, "percent_of_heat": 3.3}, {"branch": 3, "at": "q = (0, 0, 1/7)", "equivalent_wavevectors": 2, "frequency_cm-1": 48, "speed_km_per_s": 6.4, "lifetime_ps": 7.1, "percent_of_heat": 3.1}, {"branch": 2, "at": "q = (0, 1/5, 1/7)", "equivalent_wavevectors": 4, "frequency_cm-1": 43, "speed_km_per_s": 4.5, "lifetime_ps": 7.1, "percent_of_heat": 2.8}, {"branch": 3, "at": "q = (1/7, 0, −1/7)", "equivalent_wavevectors": 2, "frequency_cm-1": 46, "speed_km_per_s": 6.2, "lifetime_ps": 5.2, "percent_of_heat": 2.3}, {"branch": 3, "at": "q = (0, 1/5, 1/7)", "equivalent_wavevectors": 4, "frequency_cm-1": 62, "speed_km_per_s": 5.7, "lifetime_ps": 3.6, "percent_of_heat": 2.3}, {"branch": 2, "at": "q = (1/7, 1/5, −1/7)", "equivalent_wavevectors": 4, "frequency_cm-1": 44, "speed_km_per_s": 4.0, "lifetime_ps": 5.9, "percent_of_heat": 1.9}, {"branch": 2, "at": "q = (0, 1/5, 0)", "equivalent_wavevectors": 2, "frequency_cm-1": 26, "speed_km_per_s": 3.3, "lifetime_ps": 14, "percent_of_heat": 1.8}], "heat_capacity_weighted_anharmonic_linewidth_percent_of_frequency": 7.7, "that_linewidth_without_four_phonon_scattering_percent": 4.6, "cubic_forces_at_classical_thermal_displacements_percent_of_harmonic": 21, "four_phonon_percent_of_heat_carrying_phonons_scattering": 32, "tunnelling_percent_of_conductivity": 32}, "structure": {"cell": {"a": 6.742, "b": 8.904, "c": 7.248, "beta": 114.75}, "sites": [["Na", "4e", 0, 0.3331, 0.25], ["Ge", "4e", 0, 0.686, 0.25], ["Sb", "4a", 0, 0, 0], ["O", "4e", 0, 0.0785, 0.25], ["O", "8f", 0.1097, 0.2023, 0.6161], ["O", "8f", 0.192, 0.4368, 0.9213]], "relaxed_in": "r²SCAN", "starting_structure": "a measured one from the Crystallography Open Database"}, "ground_state": {"method": "r²SCAN", "program": "dft", "energy_above_hull_meV_per_atom": 0, "magnetic_order": "none"}, "notes_on_the_results": {"notes": ["The direction of the lowest principal value lies along b.", "The conductivity would be 46% higher without four-phonon scattering, and unchanged in the relaxation-time approximation.", "Our own correction for the longest sound waves, which phono3py's mesh samples poorly, gives 9% of the conductivity.", "The grains' walls are taken to scatter every phonon. The conductivity in grains includes 0.65 W/(m K) of tunnelling, which was calculated again with the walls' scattering added to the modes' widths. The values by axis within one grain include tunnelling.", "Tunnelling isn't calculated again for the mean values without four-phonon scattering and with one isotope of each element, but is held at 0.65 W/(m K).", "By the fitted force constants, the lowest optical mode at Γ is 76 cm⁻¹, with 60% of its kinetic energy on O (41% on O3 and 11% on O2), 27% on Na and 13% on Ge; and the lowest mode of the waves that double the cell, at q = (1/2, 1/2, 0), is 56 cm⁻¹, moving the atoms mostly along c, with 41% of its kinetic energy on Sb, 25% on Na, 21% on O and 14% on Ge. A mode can be low because its atoms are heavy, so these shares needn't show which atom is held most loosely.", "At 600 K its phonons are strongly damped. Heat then also shifts their frequencies, which is left out, and can change the value by a third or more.", "A separate calculation of its harmonic spectrum, by frozen waves, found no imaginary mode at its own wavevectors.", "The remaining notes are on the crystal's structure and ground state.", "Learned potentials relaxed some other structures of this formula and put them higher, and DFT didn't calculate them, so one may still be lower."]}, "run_times": {"this_property": ["Drawing of randomly displaced supercells: 2 s on 4 vCPUs (AMD EPYC).", "r²SCAN single point, 68 runs: from 8 s (64 atoms, 2×2×2 k-mesh) to 22 s (80 atoms, 12 k-points) on 16 vCPUs, summing to 13 min.", "r²SCAN single point, 22 runs: from 18 s to 25 s (both of those: 48 atoms, 2×2×2 k-mesh) on 4 vCPUs (AMD EPYC), summing to 7.6 min.", "r²SCAN DFPT permittivity and Born charges with their ground state (16 atoms, 48 k-points, further k-points of its own for the field's response): 17 s on 16 vCPUs (AMD EPYC).", "phono3py and FourPhonon, phonon Boltzmann transport with three-phonon scattering and randomly sampled four-phonon processes, after a fit of force constants to given forces (16 atoms, 490 three-phonon q-points): 7.9 min on 16 vCPUs (AMD EPYC).", "Together these used 6.2 vCPU-hours."]}}